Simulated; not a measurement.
{"formula": "LaSe", "space_group": "Fm-3m", "property": "relaxed structure and ground state", "method": {"name": "r²SCAN+D4", "program": "dft", "in_general": "The crystal is relaxed with density functional theory in a plane-wave PAW code, using r²SCAN+D4, with spin. That is r²SCAN, a meta-GGA functional, with the D4 correction for dispersion forces. DFT starts from a learned potential's guess (PET-MAD or PET-OMat) where that lies near the starting structure, and from the starting structure too where the guess goes far. A few collinear magnetic orders are tried wherever a moment survives, and the relaxation keeps the starting symmetry unless such an order lowers it. All this is at 0 K, for perfectly ordered crystals, without zero-point energy, spin–orbit coupling or a Hubbard U. D4 adds an attraction between pairs of atoms, whose strength goes by their elements, their numbers of neighbours and their estimated charges, and a term for triples. For many elements the pairs' strength can change abruptly with the number of neighbours, which put steps of up to 40 meV per atom in the energies of their measured crystals as we scaled the cells. Such steps turned up with Be, Na, Mg, K, Ca, Cr, Mn, Fe, Co, Ni, Rb, Sr, Tc, Ru, Pd, In, Sn, Cs, Ba, Eu, Re, Os, Tl and Pb, though seldom with some of them. Smaller ones, of up to about 7 meV per atom, also turned up with some of the other elements, most often Mo and W."}, "structure": {"cell": {"a": 6.088}, "sites": [["La", "4a", 0, 0, 0], ["Se", "4b", 0.5, 0.5, 0.5]], "relaxed_in": "r²SCAN+D4", "starting_structure": "a measured one from the Crystallography Open Database", "before_relaxation": {"space_group": "Fm-3m", "cell": {"a": 6.044}, "sites": [["La", "4a", 0, 0, 0], ["Se", "4b", 0.5, 0.5, 0.5]]}}, "values": {"volume_Å3_per_atom": 28.21, "density_g_per_cm3": 6.41, "formation_energy_eV_per_atom": -2.272, "band_gap_eV": 0.0, "magnetic_order": "none"}, "measured": ["Measured at an unlisted temperature: a = 6.044 Å (Inorganic Materials (USSR) 5, 217, 1969; COD 1539378). The relaxed volume is 2.2% larger."], "notes_on_the_results": {"notes": ["Relaxed LaSe: space group Fm-3m, 2 atoms in the primitive cell, 28.21 Å³ per atom, 6.41 g/cm³", "Neighbours: La has 6 Se at 3.04 Å [LaSe₆ octahedron]. Se has 6 La at 3.04 Å.", "Formation energy: −2.272 eV per atom, from double hcp La (space group P6_3/mmc) and trigonal Se (space group P3_121).", "Magnetism: no moments. No lower state came from starting with parallel spins.", "Band gap (r²SCAN+D4): none, so it is a metal. The density of states at the Fermi level, averaged over about 0.1 eV, is 0.63 per eV per atom."]}, "run_times": {"this_calculation": ["r²SCAN+D4 single point, 4 runs (2 atoms): from 2 s (1,024 k-points, light settings) to 8 s (1,024 k-points, spin-polarised, light settings) on 4 vCPUs (Intel Xeon), summing to 18 s.", "r²SCAN+D4 relaxation, 2 runs (2 atoms): 6 s (12×12×12 k-mesh, 4 steps) and 10 s (16×16×16 k-mesh, 2 steps) on 4 vCPUs.", "r²SCAN+D4 single point with band energies (2 atoms, 9×9×9 k-mesh, bands at 132 k-points): 5 s on 4 vCPUs (Intel Xeon).", "Together these used 2.6 vCPU-minutes."]}}